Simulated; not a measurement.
{"material": "amorphous SiO₂/largely crystalline HfO₂ with an oxide layer of 75% P and 25% Dy", "family": "dipole layers between amorphous silica and largely crystalline hafnia", "design": {"dopant": "Dy", "codopant": "P", "share": 75}, "added_cations_1e14_per_cm2": {"Dy": 1.81, "P": 5.44}, "method": "Learned potentials made this structure. NEP89 quenched the two films, and PET-MAD relaxed them, and then, with every mass set to 25 u, melted the middle of the stack at 5000 K, held it at 3200 K for 4.5 ps, cooled it to 1400 K in 9 ps and then to 100 K, and relaxed it. r²SCAN in our DFT code at 500 eV (PAW, Γ point, dipole correction) then relaxed it for up to 12 steps, towards 0.12 eV/Å. Atoms tagged 0 stayed where the potentials put them, and those tagged 2 moved as one body. The undoped stacks' and crystalline oxides' values were calculated beforehand in our DFT code, with the same PAW files. A threshold shift is the vacuum step of a blank, which is the same stack with a layer of HfO₂, less this stack's. The learned potential is poor for open 4f shells, so it melted Y in place of Dy, and only the DFT relaxation tells the two apart. There Dy is trivalent, with its 4f electrons held in the core, so their levels are left out of the gap. In trials with P alone, no chain of bonds joined the silica to the hafnia in 3 of 16 cells. The shift of such a cell is that of two separate faces with the oxide between them, and not of a bonded gate stack.", "check_against_measurements": "This method missed its check: for six elements, differences between mean shifts were 0.32 V off, where 0.25 was allowed and predicting no change gives 0.44. That supports a large change's direction, and not its size. The other quantities are unchecked. Measured with Dy alone, in other stacks: about −0.25 V from a 1 nm cap, of which an unknown share reached the interface (Van Elshocht et al., Journal of Vacuum Science and Technology B 27, 209, 2009). No measured shift was compared for P.", "limits": "There is no silicon channel, gate metal or fixed charge, and the layer was put at the interface by hand. The potentials have no explicit long-range electrostatics. PET-MAD's energies favour large dipoles more than r²SCAN's do, so it probably exaggerates differences between layers. The slab's free faces can set its gap. The melt's height is fixed by an assumed volume for each oxide, which the added thickness mostly repeats.", "note": "This is one small glass. Its step scatters from glass to glass by 0.6 to 1.2 V, depending on the layer, so only the mean of many is a prediction. A state's shares are as our DFT code divides it among the atoms, and another division would give other shares.", "caution": "Some of these results are doubtful; see the notes after them.", "zero_of_the_shifts": "The blank only adds HfO₂ to HfO₂, which should shift nothing, yet its vacuum step lies 0.26 ± 0.05 V from that of the stack with no layer, for an unknown cause. So the zero of these shifts is unsure by about that much, and those from the blank were mostly more negative than the measured ones.", "threshold_shift_of_all_cells_V": {"mean": -0.463, "standard_error": 0.103, "cells": 126, "mean_from_the_stack_with_no_layer": -0.189}, "r2SCAN": {"vacuum_step_hafnia_less_silica_eV": -3.31, "slab_gap_eV": 3.125, "highest_filled_state_shares": {"O": 0.96, "Si": 0.04, "Hf": 0.0, "P": 0.0, "Dy": 0.0}, "lowest_empty_state_shares": {"O": 0.4, "Si": 0.0, "Hf": 0.6, "P": 0.0, "Dy": 0.0}, "threshold_shift_V": 1.469, "largest_force_left_eV_per_angstrom": 0.071, "dopants": {"Dy": {"effective_coordination_number": 5.11, "oxygen_bond_angstrom": 2.256, "share_of_its_oxygens_on_Si": 0.22, "share_of_its_oxygens_on_Hf": 0.44}, "P": {"effective_coordination_number": 3.9, "oxygen_bond_angstrom": 1.535, "share_of_its_oxygens_on_Si": 0.27, "share_of_its_oxygens_on_Hf": 0.5}}, "Si_O_Si_bridges": 45, "oxygens_on_one_Si": 8, "O_O_bonds": 0}, "structure_from_the_learned_potentials": {"cell_angstrom": [10.5, 10.5, 30.0], "elements": "O Si O Si O O Si Si O Si O Si O O O O Si O O O O Si Si O O O Si O O O O O Si O O O O Si O O O O Si O O Si Si Si O O O Si O O Si O O O O O O Si Si O O O O O Si Si Si Si O Hf O O Hf O O O Hf Hf O O O Hf O Hf O Hf O O Hf O O O O Hf O O O O O Hf Hf O O Hf Hf O O Hf Hf O Hf O O Hf O O O O O O O O Hf O Hf O Hf O O O O O O Hf O O O Hf Hf Hf P P P O O O O O P O O Dy O O P O O O O P O O O Dy O O", "tags": "00111000011111000101011110011001010101110110101111110011011000000000001111222222211212111121222212111111212122222222212111122221112212121111211111111111111111111111111111", "positions_angstrom": [[10.264, 2.8, 5.346], [2.263, 7.018, 6.89], [3.828, 5.283, 12.509], [6.528, 0.349, 12.378], [4.043, 7.138, 10.639], [3.798, 2.827, 8.135], [10.419, 5.594, 7.385], [8.931, 3.667, 5.854], [3.517, 6.931, 5.887], [4.714, 6.53, 11.99], [6.944, 1.761, 9.494], [3.548, 2.484, 9.675], [7.571, 3.962, 11.128], [5.048, 1.007, 13.015], [2.628, 7.058, 8.47], [5.298, 7.05, 7.711], [6.586, 6.3, 8.303], [1.487, 3.038, 11.94], [7.691, 7.498, 8.368], [8.726, 6.472, 10.479], [1.378, 5.684, 6.707], [1.588, 1.526, 11.339], [3.641, 8.184, 14.259], [9.281, 2.457, 9.893], [0.563, 0.265, 11.028], [4.754, 1.205, 6.194], [3.985, 2.627, 6.53], [6.238, 10.129, 10.931], [2.148, 1.704, 9.85], [5.816, 10.239, 8.164], [1.142, 0.468, 5.976], [4.585, 7.819, 13.03], [9.658, 3.0, 8.416], [4.537, 7.761, 15.558], [2.437, 2.69, 5.982], [1.55, 5.059, 13.246], [10.167, 6.987, 8.162], [7.45, 5.596, 11.086], [3.548, 3.722, 10.682], [6.993, 9.932, 13.583], [7.506, 3.908, 5.068], [1.634, 8.375, 10.469], [5.893, 0.533, 9.593], [3.308, 9.922, 7.286], [8.232, 4.41, 17.382], [5.055, 7.336, 6.124], [0.615, 9.531, 9.908], [9.047, 7.475, 9.254], [6.439, 5.658, 9.743], [7.573, 1.553, 12.016], [9.604, 8.896, 9.818], [1.31, 6.2, 14.286], [1.452, 8.335, 6.382], [1.031, 9.946, 8.382], [2.514, 7.038, 10.081], [4.54, 1.26, 10.047], [5.306, 8.948, 5.9], [1.861, 5.695, 10.738], [6.305, 6.263, 12.074], [5.923, 6.235, 5.258], [10.247, 4.506, 8.568], [1.723, 9.815, 6.961], [6.281, 4.722, 5.829], [6.855, 5.044, 7.319], [4.933, 3.802, 5.901], [8.547, 2.899, 7.237], [9.44, 5.187, 6.164], [0.447, 2.175, 7.831], [0.943, 2.064, 6.261], [4.836, 10.209, 6.858], [2.456, 4.526, 11.788], [7.834, 2.462, 10.665], [2.235, 2.506, 18.808], [0.155, 9.233, 19.612], [0.627, 6.352, 24.868], [0.622, 8.793, 24.93], [9.376, 2.406, 24.507], [2.372, 6.401, 22.91], [4.122, 6.35, 24.867], [2.373, 1.153, 22.926], [2.372, 7.647, 24.499], [3.022, 2.308, 16.796], [1.774, 5.976, 15.9], [9.373, 9.126, 23.117], [3.944, 7.825, 21.443], [5.875, 2.405, 24.508], [3.732, 9.108, 17.823], [5.94, 1.388, 20.832], [4.96, 1.79, 16.97], [2.597, 6.468, 20.8], [5.87, 6.405, 22.909], [3.32, 1.788, 14.725], [0.626, 4.988, 23.392], [2.373, 3.871, 23.11], [7.624, 8.794, 24.932], [0.624, 3.55, 24.926], [7.649, 0.065, 21.247], [9.373, 7.649, 24.5], [9.483, 2.688, 19.25], [3.932, 6.907, 19.222], [6.236, 8.126, 20.114], [5.769, 10.486, 19.332], [4.102, 10.492, 21.287], [9.583, 6.476, 20.82], [4.124, 10.24, 23.408], [0.364, 10.403, 21.207], [9.376, 6.401, 22.913], [0.631, 3.741, 19.53], [7.625, 10.241, 23.41], [5.875, 3.876, 23.113], [7.625, 1.108, 24.885], [2.374, 2.403, 24.508], [0.624, 10.24, 23.409], [9.377, 3.871, 23.108], [7.627, 4.988, 23.389], [0.627, 1.106, 24.884], [4.122, 8.792, 24.928], [9.276, 1.33, 20.795], [4.125, 1.106, 24.883], [4.274, 2.456, 20.692], [4.063, 5.146, 21.284], [9.522, 5.166, 19.391], [0.8, 2.436, 21.036], [5.875, 9.13, 23.12], [7.627, 3.55, 24.923], [5.874, 1.157, 22.926], [5.873, 7.648, 24.499], [8.957, 8.051, 19.712], [7.414, 9.34, 18.893], [7.545, 2.666, 20.939], [4.123, 4.987, 23.391], [2.373, 9.126, 23.117], [7.646, 5.485, 21.176], [9.374, 1.152, 22.927], [0.865, 7.626, 20.598], [7.622, 6.353, 24.863], [9.169, 0.018, 19.098], [2.594, 1.483, 20.729], [0.819, 5.155, 21.166], [1.137, 8.893, 17.791], [4.123, 3.549, 24.924], [7.79, 4.066, 19.409], [4.403, 9.009, 19.891], [5.678, 6.292, 20.768], [6.482, 1.717, 17.157], [7.452, 4.233, 16.119], [2.031, 4.88, 16.935], [7.038, 0.314, 16.959], [3.544, 4.522, 16.969], [6.176, 5.006, 16.033], [1.384, 3.555, 16.477], [6.763, 8.148, 17.434], [2.378, 9.784, 17.866], [8.414, 4.559, 14.925], [6.157, 5.278, 19.07], [5.116, 6.433, 17.372], [3.6, 9.86, 14.301], [8.615, 5.606, 12.698], [8.723, 5.965, 14.12], [2.126, 7.612, 14.106], [7.126, 2.655, 16.006], [2.612, 0.772, 12.49], [2.304, 10.253, 19.4], [3.646, 0.779, 13.623], [1.563, 5.297, 18.334], [10.182, 6.385, 14.52], [2.249, 0.45, 16.91], [6.617, 8.723, 15.262], [7.832, 7.023, 14.724], [6.781, 2.345, 18.52]]}, "structure_after_r2SCAN": {"cell_angstrom": [10.5, 10.5, 30.0], "elements": "O Si O Si O O Si Si O Si O Si O O O O Si O O O O Si Si O O O Si O O O O O Si O O O O Si O O O O Si O O Si Si Si O O O Si O O Si O O O O O O Si Si O O O O O Si Si Si Si O Hf O O Hf O O O Hf Hf O O O Hf O Hf O Hf O O Hf O O O O Hf O O O O O Hf Hf O O Hf Hf O O Hf Hf O Hf O O Hf O O O O O O O O Hf O Hf O Hf O O O O O O Hf O O O Hf Hf Hf P P P O O O O O P O O Dy O O P O O O O P O O O Dy O O", "tags": "00111000011111000101011110011001010101110110101111110011011000000000001111222222211212111121222212111111212122222222212111122221112212121111211111111111111111111111111111", "positions_angstrom": [[10.264, 2.8, 5.346], [2.263, 7.018, 6.89], [3.869, 5.238, 12.482], [6.627, 0.225, 12.286], [4.065, 7.052, 10.568], [3.798, 2.827, 8.135], [10.419, 5.594, 7.385], [8.931, 3.667, 5.854], [3.517, 6.931, 5.887], [4.76, 6.452, 11.9], [7.043, 1.708, 9.452], [3.594, 2.448, 9.658], [7.541, 3.914, 11.117], [5.132, 0.791, 12.978], [2.628, 7.058, 8.47], [5.298, 7.05, 7.711], [6.586, 6.3, 8.303], [1.544, 2.914, 11.906], [7.691, 7.498, 8.368], [8.736, 6.414, 10.406], [1.378, 5.684, 6.707], [1.631, 1.428, 11.267], [3.67, 8.01, 14.152], [9.331, 2.471, 9.914], [0.552, 0.229, 10.995], [4.754, 1.205, 6.194], [3.985, 2.627, 6.53], [6.304, 10.055, 10.841], [2.237, 1.592, 9.802], [5.816, 10.239, 8.164], [1.142, 0.468, 5.976], [4.607, 7.79, 12.888], [9.658, 3.0, 8.416], [4.618, 7.464, 15.362], [2.437, 2.69, 5.982], [1.634, 4.862, 13.267], [10.167, 6.987, 8.162], [7.479, 5.552, 11.038], [3.55, 3.696, 10.65], [7.151, 9.743, 13.409], [7.506, 3.908, 5.068], [1.646, 8.341, 10.474], [5.948, 0.528, 9.565], [3.308, 9.922, 7.286], [8.348, 3.901, 16.95], [5.055, 7.336, 6.124], [0.62, 9.487, 9.889], [9.049, 7.466, 9.233], [6.422, 5.646, 9.74], [7.603, 1.498, 11.991], [9.607, 8.867, 9.833], [1.352, 6.007, 14.281], [1.452, 8.335, 6.382], [1.031, 9.946, 8.382], [2.512, 6.997, 10.071], [4.658, 1.316, 10.091], [5.306, 8.948, 5.9], [1.861, 5.668, 10.776], [6.356, 6.211, 12.074], [5.923, 6.235, 5.258], [10.247, 4.506, 8.568], [1.723, 9.815, 6.961], [6.281, 4.722, 5.829], [6.855, 5.044, 7.319], [4.933, 3.802, 5.901], [8.547, 2.899, 7.237], [9.44, 5.187, 6.164], [0.447, 2.175, 7.831], [0.943, 2.064, 6.261], [4.836, 10.209, 6.858], [2.491, 4.452, 11.756], [7.874, 2.427, 10.648], [2.563, 2.04, 18.537], [0.362, 8.659, 19.193], [0.802, 5.723, 24.414], [0.797, 8.164, 24.475], [9.552, 1.776, 24.052], [2.548, 5.772, 22.455], [4.298, 5.721, 24.412], [2.549, 0.524, 22.471], [2.548, 7.018, 24.044], [3.174, 1.99, 16.521], [1.784, 5.713, 15.904], [9.549, 8.497, 22.662], [4.09, 7.238, 20.966], [6.051, 1.776, 24.053], [3.87, 8.82, 17.492], [6.145, 0.826, 20.403], [5.088, 1.421, 16.573], [2.776, 5.864, 20.293], [6.046, 5.776, 22.454], [3.316, 1.632, 14.508], [0.801, 4.359, 22.937], [2.549, 3.242, 22.655], [7.8, 8.164, 24.477], [0.8, 2.921, 24.471], [7.841, -0.554, 20.788], [9.549, 7.02, 24.045], [9.672, 2.128, 18.788], [4.23, 6.405, 18.744], [6.452, 7.584, 19.83], [5.98, 9.943, 18.92], [4.256, 9.902, 20.827], [9.79, 5.879, 20.376], [4.299, 9.611, 22.953], [0.5, 9.777, 20.814], [9.552, 5.772, 22.458], [0.824, 3.168, 19.067], [7.801, 9.612, 22.955], [6.051, 3.247, 22.658], [7.801, 0.479, 24.43], [2.55, 1.774, 24.053], [0.799, 9.611, 22.954], [9.553, 3.242, 22.653], [7.803, 4.358, 22.934], [0.803, 0.477, 24.43], [4.298, 8.163, 24.473], [9.487, 0.763, 20.336], [4.301, 0.477, 24.428], [4.503, 1.902, 20.382], [4.244, 4.568, 20.819], [9.737, 4.615, 18.906], [0.936, 1.832, 20.573], [6.051, 8.501, 22.665], [7.803, 2.921, 24.468], [6.05, 0.528, 22.471], [6.049, 7.019, 24.044], [9.158, 7.477, 19.326], [7.637, 8.776, 18.627], [7.757, 2.072, 20.493], [4.299, 4.358, 22.936], [2.548, 8.497, 22.662], [7.845, 4.876, 20.727], [9.55, 0.523, 22.472], [1.053, 7.041, 20.17], [7.798, 5.724, 24.408], [9.386, -0.539, 18.666], [2.806, 0.949, 20.357], [0.966, 4.539, 20.757], [1.321, 8.456, 17.337], [4.299, 2.92, 24.469], [7.993, 3.509, 18.955], [4.635, 8.433, 19.441], [5.858, 5.715, 20.309], [6.611, 1.235, 16.693], [7.573, 3.711, 15.683], [2.181, 4.603, 16.858], [7.06, -0.181, 16.441], [3.643, 4.169, 16.615], [6.242, 4.382, 15.605], [1.361, 3.305, 16.665], [6.873, 7.689, 17.162], [2.491, 9.43, 17.488], [8.533, 4.163, 14.535], [6.364, 4.728, 18.623], [5.405, 5.951, 16.901], [3.612, 9.69, 14.227], [8.737, 5.588, 12.553], [8.798, 5.704, 14.008], [2.153, 7.424, 14.11], [7.317, 2.13, 15.544], [2.701, 0.572, 12.322], [2.298, 9.848, 19.012], [3.696, 0.568, 13.468], [1.964, 4.991, 18.336], [10.221, 6.138, 14.512], [2.353, 0.133, 16.583], [6.673, 8.446, 14.972], [7.84, 6.61, 14.744], [6.98, 1.805, 18.062]]}, "notes_on_the_results": {"known_limit": "Where our DFT code holds a lanthanide's 4f shell in the core, it uses pslibrary's PAW files with an added f projector. That projector was set by agreement with VASP, so a repeat in VASP isn't wholly independent. "}, "run_times": ["melt and quench of 2 cells with the learned potential PET-MAD, 64 runs (170 atoms): 3,767 to 6,128 s each on 4 vCPUs (AMD EPYC).", "r²SCAN relaxation in our DFT code, 128 runs (170 atoms): 126 to 942 s each on 16 vCPUs (AMD EPYC, Intel Xeon).", "HSE06 single point in our DFT code, 4 runs (170 atoms): 458 to 932 s each on 16 vCPUs (AMD EPYC, Intel Xeon)."]}